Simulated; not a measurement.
{"formula": "HfCrIr2", "space_group": "P4/mmm", "property": "electric field gradients and quadrupole couplings", "method": {"name": "r²SCAN", "program": "dft", "known_error": "These runs use the DFT code's usual PAW data, as the ground state did."}, "notes": ["The gradients are for atoms at rest. Vzz is the tensor's principal value of largest size. A coupling is the size of eQVzz/h, for the isotope's tabulated quadrupole moment Q (Stone, IAEA, INDC(NDS)-0833, 2021).", "Spin–orbit coupling is left out, which can move the gradients at and beside Hf and Ir. In our tests it moved some heavy elements' by next to nothing, and Bi's in Bi₂Se₃ by over half.", "The gradients are those of the magnetic state, whose order, uneven filling of the orbitals or slight distortion can give a site a gradient or an asymmetry that the structure's symmetry forbids. Where it makes a site's atoms differ, the largest is given. An NQR line leaves out the hyperfine field of that order, which would split it.", "The remaining notes are on the crystal's structure and ground state.", "r²SCAN puts the magnetic metals Cr, Fe and Co too low in energy beside many of their compounds, so one that has been made can seem unstable, most of all where that element is among its competing phases.", "r²SCAN can give a metal moments that are too large, or that the real one lacks, and can choose the wrong order."], "caution": "Some of these results are doubtful; see the notes after them.", "values": {"sites": {"Hf": {"Vzz_1e21_V_per_m2": -7.85, "asymmetry": 0.0, "isotope": "177Hf", "quadrupole_coupling_size_MHz": 639, "highest_NQR_line_MHz": 137}, "Cr": {"Vzz_1e21_V_per_m2": -1.56, "asymmetry": 0.0, "isotope": "53Cr", "quadrupole_coupling_size_MHz": 5.67, "highest_NQR_line_MHz": 2.83}, "Ir": {"Vzz_1e21_V_per_m2": 15.5, "asymmetry": 0.51, "Vzz_axis": "along c", "isotope": "191Ir", "quadrupole_coupling_size_MHz": 306, "highest_NQR_line_MHz": 159}}}, "structure": {"cell": {"a": 4.148, "c": 3.626}, "sites": [["Hf", "1a", 0, 0, 0], ["Cr", "1c", 0.5, 0.5, 0], ["Ir", "2e", 0, 0.5, 0.5]], "relaxed_in": "r²SCAN", "starting_structure": "a calculated one from the Alexandria database"}, "ground_state": {"method": "r²SCAN", "program": "dft", "energy_above_hull_meV_per_atom": 3, "magnetic_order": "antiferromagnetic", "kind_of_order_is_decided_in_this_method": false}, "notes_on_the_results": {"notes": ["By Löwdin's projections in the DFT code, Ir's d orbitals hold 8.03 electrons, and dxy + dx²−y² − (dxz + dyz)/2 − dz² is −0.07, with z along the axis of Vzz. These counts move charge from anions to cations, so they compare only between sites with like neighbours, and to about 0.03 electron. A positive imbalance makes Vzz more positive, but uneven p orbitals, which aren't counted, often outweigh it.", "The gradient at Ir is less sure than the known error says.", "At Hf and Cr, a coarser mesh of k-points may change the gradient by up to a quarter, or by 0.04 × 10²¹ V/m² where it is small.", "The remaining notes are on the crystal's structure and ground state.", "The magnetic order is undecided, since the lowest states are too close to rank with confidence."]}, "run_times": {"this_property": ["r²SCAN single point with electric field gradients (8 atoms, 15×15×15 k-mesh, spin-polarised): 58 s on 16 vCPUs (Intel Xeon).", "r²SCAN single point with electric field gradients on a coarser k-mesh as a check (8 atoms, 1,536 k-points, spin-polarised): 93 s on 4 vCPUs (Intel Xeon).", "r²SCAN single point (8 atoms, 12×12×12 k-mesh, spin-polarised): 23 s on 16 vCPUs (AMD EPYC).", "Together these used 28 vCPU-minutes."]}}